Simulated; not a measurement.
{"formula": "LuNi", "space_group": "Pnma", "property": "a structure, formation energy and energy above competing phases from up to four learned potentials", "method": {"name": "a look by learned potentials, starting from the crystal as relaxed in r²SCAN", "program": "UPET 0.3.1; MACE 0.3.16; ASE 3.30", "run_in": "the learned potential PET-OMATPES", "as_run": ["Learned potentials relaxed the crystal again, with its symmetry kept, so the structure and all values here come from their relaxations and not from DFT's. They give no moments and no gap. This is PET-OMATPES's structure."], "in_general": "Up to four learned potentials, and not DFT, relax the crystal, its elements and its likeliest competing phases: PET-MAD 1.6 and PET-OMATPES, which learned r²SCAN, and PET-OMat and MACE-MPA-0, which learned PBE. The first that suits it gives the values. None has dispersion or tells magnetic orders apart. For nine in ten dense, nonmagnetic crystals, volume was within 1% of r²SCAN's, and energy above competing phases within 25 meV per atom. ASE relaxes each structure, and our own scripts compare their energies. A gas is taken as a solid, with a fixed correction to r²SCAN's gas in the potentials that learned that functional."}, "notes": ["potential | learned from | space group | volume (Å³ per atom) | formation energy (eV per atom) | height above the lowest mixture (meV per atom) | height above the formula's lowest other listed structure (meV per atom)", "Fixed settings of the potentials' relaxations of a crystal and its competing phases, unless a run says otherwise: BFGS moves the atoms and the cell together, in steps of up to 0.15 Å, until the forces are under 0.003 eV/Å or ten energies in a row lie within 0.04 meV per atom. It stops after 300 steps, or fewer in a cell of over 20 atoms, and has then settled only if its energy moved by under 2 meV per atom in the last fifth of those steps."], "values": {"volume_in_a_learned_potential_at_its_own_relaxed_structure_in_Å³_per_atom": 18.3, "formation_energy_in_a_learned_potential_at_its_own_relaxed_structures_in_eV_per_atom": -0.489, "energy_above_competing_phases_in_a_learned_potential_at_its_own_relaxed_structures_in_meV_per_atom": -45}, "structure": {"cell": {"a": 6.919, "b": 4.011, "c": 5.31}, "sites": [["Lu", "4c", 0.1795, 0.25, 0.1317], ["Ni", "4c", 0.0361, 0.25, 0.6252]], "relaxed_in": "r²SCAN", "starting_structure": "a calculated one from the Materials Project"}, "notes_on_the_results": {"notes": ["Learned potentials relaxed the crystal again, with its symmetry kept, so the structure and all values here come from their relaxations and not from DFT's. They give no moments and no gap. This is PET-OMATPES's structure.", "Relaxed LuNi: space group Pnma, 8 atoms in the primitive cell, 18.30 Å³ per atom, 10.60 g/cm³", "{\"group\": \"Pnma\", \"cell\": {\"a\": 6.861, \"b\": 4.042, \"c\": 5.278}, \"sites\": [[\"Lu\", \"4c\", 0.1801, 0.25, 0.1317], [\"Ni\", \"4c\", 0.0345, 0.25, 0.625]]}", "Neighbours: Lu has 7 Ni at 2.78 to 2.85 Å and 6 Lu (4 at 3.46 and 2 at 3.48 Å). Ni has 2 Ni at 2.46 Å (111° apart) and 7 Lu at 2.78 to 2.85 Å.", "PET-OMATPES | r²SCAN | Pnma | 18.30 | −0.489 | −45 | 2", "PET-OMat | PBE | Pnma | 18.62 | −0.518 | −53 | 1", "MACE-MPA-0 | PBE | Pnma | 18.80 | −0.527 | −46 | −9", "Each potential's energies are on its own scale. It relaxed the elements too, and the listed phases that were likeliest to compete: 10 compounds of other formulas and 3 other structures of this formula. In PET-OMATPES the energy above these competing phases is −45 meV per atom, which is the height above the mixture. The crystal lies within 5 meV per atom of the lowest other listed structure in that potential, which counts as a tie.", "PET-MAD is left out, since it learned from calculations without spin. Given the above, the following numbers count as no result, and can be far off. PET-MAD gave a volume of 18.31 Å³ per atom, a formation energy of −0.502 eV per atom, a height of −39 meV per atom above the lowest mixture and a height of −1 meV per atom above the formula's lowest other listed structure.", "In PET-OMATPES and PET-MAD, the lowest mixture is 62% Lu₃Ni₂ (structure by analogy, space group C2/m) and 38% LuNi₂ (from the Materials Project, space group Fd-3m), by atoms. In PET-OMat, it is 75% Lu₅Ni₄ (structure by analogy, space group Pnma) and 25% LuNi₂ (from the Materials Project, space group Fd-3m), by atoms. In MACE-MPA-0, it is 64% Lu₅Ni₄ (structure by analogy, space group Pnma) and 36% Lu₂Ni₃ (structure by analogy, space group Cmce), by atoms. In PET-OMATPES and PET-OMat, the formula's lowest other listed structure is LuNi (structure by analogy, space group Cmcm). In MACE-MPA-0 and PET-MAD, it is LuNi (space group Pnma).", "Relaxing the crystal took 16 steps in PET-OMATPES (from PET-OMat's result), 22 steps in PET-OMat and 21 steps in MACE-MPA-0."]}, "run_times": {"this_calculation": ["The learned potentials MACE-MPA-0, PET-MAD, PET-OMat and PET-OMATPES, relaxation in each, 18 runs: from 15 s (6 atoms) to 44 s (36 atoms) on 4 vCPUs, summing to 7.4 min."]}}